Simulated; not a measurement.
{"formula": "Mg2Pd4AuSb", "space_group": "R-3m", "property": "band gap", "method": {"name": "HSE06, without phonons or spin–orbit coupling, but for the values that name the coupling", "program": "dft", "known_error": "In our tests HSE06 closed several narrow gaps, of up to 0.3 eV, and an optical one of 0.75 eV. A zero can also be false where the real crystal has a lower symmetry."}, "structure": {"cell": {"a": 4.527, "c": 22.233}, "sites": [["Mg", "6c", 0, 0, 0.2578], ["Pd", "6c", 0, 0, 0.1295], ["Pd", "6c", 0, 0, 0.3793], ["Au", "3a", 0, 0, 0], ["Sb", "3b", 0, 0, 0.5]], "relaxed_in": "r²SCAN", "starting_structure": "a calculated one from the Alexandria database"}, "values": {"band_gap_eV": 0.0, "band_gap_with_spin_orbit_eV": 0.0}, "ground_state": {"method": "r²SCAN", "program": "dft", "energy_above_hull_meV_per_atom": 40, "band_gap_eV": 0.0, "band_gap_with_spin_orbit_eV": 0.0, "magnetic_order": "none"}, "notes_on_the_results": {"notes": ["When HSE06 is made self-consistent with spin–orbit coupling, there is still no gap."]}, "run_times": {"this_property": ["HSE06 single point with band energies (8 atoms, 108 k-points, bands at 6 k-points): 24 s on 16 vCPUs (AMD EPYC).", "r²SCAN+SOC single point with band energies (8 atoms, 242 k-points, with a search for the band edges over many further k-points): 14 s on 16 vCPUs (AMD EPYC).", "HSE06+SOC single point with band energies (8 atoms, 108 k-points, bands at 3 k-points): 3.4 min on 16 vCPUs (AMD EPYC).", "Together these used 65 vCPU-minutes."]}}